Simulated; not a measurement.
{"fragment": "cyclo[C(CC)CHCHCHCH]", "formula": "C7H4", "face": "RuAl(110)", "about": "Part of a network of reactions for the thermal atomic layer deposition of RuAl on itself. The slab was cut from the crystal at rev-vdW-DF2's lattice (a = 2.993 Å), and is 6.3 Å thick, with its lowest 50% of atoms held and Al and Ru outermost. In rev-vdW-DF2 its surface energy is 42% above that of the lowest face that was tried, (100), at chemical potentials midway between those of the film's equilibria with its two neighbouring solids. In rev-vdW-DF2's tests of this slab with Cl, CO and an adatom, a finer k-mesh than the energies' moved an energy of adsorption by up to 0.007 eV (0.4%), a wider cell (where the site was the same) by 0.01 eV (0.6%), and more held layers by 0.05 eV (2.7%), where the percentages are of those energies' mean size. The clean slab has no moment in rev-vdW-DF2, but r²SCAN+rVV10 has a magnetic state that is 1 meV an atom lower, which isn't used.", "method": "Plane-wave PAW DFT. rev-vdW-DF2 made the structures and vibrations, from starts that learned potentials proposed, and r²SCAN+rVV10, optB88-vdW and RPBE are single points on those structures. optB88-vdW is close kin to rev-vdW-DF2, so their agreement shows little, and RPBE has no dispersion, so it binds large fragments too weakly. A star marks what is adsorbed. Each fragment is alone in its cell on a clean face, where a film that grows is crowded and rough. Energies are electronic, with no zero-point energy unless they say so. The slab is Al32Ru32, with its lowest 32 atoms held, in a cell of 1.01 nm² by 22.5 Å, with a dipole correction. Its k-mesh is 2×2 shifted for structures and 3×3 for energies, which are extrapolated from a Gaussian smearing of 0.2 eV. Each energy had a search for lower electronic states. rev-vdW-DF2's also tested for a magnet, and the other methods have spin only where it found one. Free molecules and solids were relaxed in rev-vdW-DF2 too, in cells and meshes of their own, and each method has one cutoff for them and the slab. Atoms count as bonded within 1.22 times the sum of their covalent radii plus 0.1 Å, and hollows of different stacking aren't told apart. Wavenumbers are with the slab held still, so by the reduced mass the stretch of a bond to one of its atoms is too low, by up to about half where that atom is much the lighter.", "search": "The learned potential PET-MAD relaxed 112 starts, which were made by docking it at random sites. It then tried 96 changes to the lowest. Another learned potential relaxed 144 more starts. DFT relaxed 5 of the proposed structures.", "known_errors": ["Against 9 binding energies of H, O and small molecules on Ru, Rh and Ir, derived from measurements, the mean absolute error was 0.33 eV (29% of the mean size) in rev-vdW-DF2, 0.49 (43%) in r²SCAN+rVV10, 0.33 (29%) in optB88-vdW and 0.29 (25%) in RPBE. In rev-vdW-DF2, all of them were too strong. RPBE's error is mostly that of NH₃ and two alkanes, which it binds too weakly or not at all. In rev-vdW-DF2, 7 differences between them of over 0.2 eV (0.61 on average) were 25% off, and 100% had the right sign. So rev-vdW-DF2 missed our pass mark (0.2 eV and 25%, with differences under 50% off and 85% right in sign). Trends between faces are barely tested. No measured case had a halogen, a precursor or a large ligand, or was on Mo or a compound.", "A random 75 early fragments were searched again, about three times as hard and from another seed. In rev-vdW-DF2 that found a state over 0.1 eV lower (3% of a mean formation energy) in 6 of them, by at most 0.8 eV. The larger ones among them had had about 50 to 65 starts on PET-MAD, where later ones have 112."], "first_starts_that_became_something_else_on_PET-MAD": {"cyclo[C(CC)CHCCHCH]* + H*": 3, "cyclo[C(C)CH(C)CHCHCH]*": 1, "[C]1[C][CH]2[CH][CH][C]1[CH]2*": 1, "[C][C][C]1[CH]2[C][CH][CH]12* + H*": 1}, "formation_energy_eV": {"reaction": "7 CH4(g) → cyclo[C(CC)CHCHCHCH]* + 12 H2(g)", "rev-vdW-DF2": 7.31, "r²SCAN+rVV10": 8.15, "optB88-vdW": 7.53, "RPBE": 9.67, "range": "2.36 eV, 29% of their mean size (0.84 eV without RPBE)", "signs": "agree"}, "in_rev-vdW-DF2": {"bonded": "C to 1 Al and 2 Ru; C to 1 Al and 1 Ru; C to 1 Al; C to 1 Ru (×4)", "bonds_to_the_slab_Å": {"C1–Ru(s)": [1.91, 2.1], "C1–Al(s)": [2.22], "C2–Ru(s)": [2.18], "C2–Al(s)": [2.21], "C3–Al(s)": [2.34], "C4–Ru(s)": [2.24], "C6–Ru(s)": [2.24], "C8–Ru(s)": [2.3], "C10–Ru(s)": [2.16]}, "own_bonds_Å": {"C1–C2": 1.35, "C2–C3": 1.44, "C3–C4": 1.51, "C4–C6": 1.43, "C6–C8": 1.49, "C3–C10": 1.45, "C8–C10": 1.44}, "bader_charge_e": -1.52, "bader_charges_e": {"C1": -0.62, "C2": -0.4, "C3": -0.15, "C4": -0.17, "C6": -0.14, "C8": -0.16, "C10": -0.11}, "work_function_eV": {"clean": 4.91, "with_it": 4.49}, "d_band_centre_of_the_bonded_atoms_when_clean_eV": -0.83, "largest_move_of_a_slab_atom_Å": 0.22, "wavenumbers_cm-1": "115 151 196 285 316 363 385 415 478 562 584 595 640 741 766 782 785 872 883 927 991 1027 1118 1188 1231 1281 1338 1349 1429 3074 3081 3091 3100", "poses_and_their_eV_above_it_on_the_structures_mesh": [["C to 1 Al and 2 Ru; C to 1 Al and 1 Ru; C to 1 Al; C to 1 Ru (×4)", 0.0], ["C to 1 Al and 2 Ru; C to 2 Al and 1 Ru; C to 1 Al and 1 Ru (×2); C to 1 Ru (×3)", 0.07], ["C to 1 Al and 2 Ru; C to 1 Al and 1 Ru; C to 1 Ru (×5)", 0.18], ["C to 1 Al and 2 Ru (×2); C to 1 Al; C to 1 Ru (×4)", 0.19]], "structure_Å": "C1 0.00 0.00 1.26; C2 0.13 -1.28 1.68; C3 1.36 -1.94 2.00; C4 2.66 -1.16 2.09; H5 2.66 -0.20 2.60; C6 3.71 -2.12 2.20; H7 4.63 -1.94 2.76; C8 3.08 -3.48 2.19; H9 3.61 -4.35 2.57; C10 1.65 -3.34 2.24; H11 0.95 -4.06 2.66; Al(s) 1.32 -1.07 -0.17; Ru(s) -1.38 -1.10 0.12; Ru(s) 0.33 1.44 0.04; Ru(s) 3.82 -1.16 0.18; Ru(s) 2.07 -3.55 0.13"}, "run_times": ["a search for a fragment's poses with the learned potential PET-MAD (75 atoms): 424 s on 16 vCPUs (AMD EPYC).", "relaxations with a learned potential, and not DFT (75 atoms): 7 s on one shared H100.", "rev-vdW-DF2 relaxation of a slab, 6 runs (64 to 75 atoms): 22 to 496 s each on 16 vCPUs (AMD EPYC, Intel Xeon).", "rev-vdW-DF2 single point on a slab, with a search for lower electronic states, 4 runs (64 to 75 atoms): 40 to 566 s each on 16 vCPUs (AMD EPYC, Intel Xeon).", "r²SCAN+rVV10 single point on a slab, with a search for lower electronic states, 2 runs (64 to 75 atoms): 60 to 119 s each on 16 vCPUs (AMD EPYC).", "optB88-vdW single point on a slab, with a search for lower electronic states, 2 runs (64 to 75 atoms): 61 to 97 s each on 16 vCPUs (Intel Xeon).", "RPBE single point on a slab, with a search for lower electronic states, 2 runs (64 to 75 atoms): 22 to 63 s each on 16 vCPUs (Intel Xeon).", "rev-vdW-DF2 force constants of an adsorbate by finite differences in the DFT code, 2 runs (75 atoms): 458 to 1,207 s each on 16 vCPUs (AMD EPYC, Intel Xeon)."]}